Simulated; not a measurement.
{"guest": "Sn", "face": "Ti(0001)", "about": "Sn in place of Ti, from the face inwards. That bears on whether it gathers at the face of a growing film of Ti, or is buried in it.", "method": "Plane-wave PAW DFT in VASP 6.6.1, with its usual datasets at 450 eV. rev-vdW-DF2 made the structures, from the proposals of the learned potential PET-MAD. RPBE, BEEF-vdW and r²SCAN+rVV10 are single points on those, with all lengths scaled to each one's own lattice. The face is an ideal one, in a small cell with no other defect, and energies are electronic unless they say otherwise. The slab is Ti42, 11.5 Å thick with its lowest 14 atoms held, in a cell of 0.51 nm² by 25 Å. Its k-mesh is 3×3 for structures and 5×5 for energies, which are extrapolated from a Gaussian smearing of 0.2 eV, and have a dipole correction. The slab's runs have no spin, and each state was tested for a magnet from one start in rev-vdW-DF2. Against rev-vdW-DF2's, lengths are +1.8% in RPBE, +0.7% in BEEF-vdW, +0.6% in r²SCAN+rVV10. The guest is counted from solid α-Sn, and the atom that it replaces from solid Ti.", "search": "One Ti atom was replaced in each of 3 of its planes. At each site, PET-MAD relaxed 32 starts up to 1.5 Å off the site, and DFT the lowest one or two that stayed within 2.4 Å of it and left the other atoms on theirs. Any structure in which whole planes of the film had slid was set aside, even if lower, since these values are for the unfaulted film. The guest may be lower between the atoms, on top of the face, or where a neighbour has filled the site, none of which is sought here, and nor is any barrier.", "known_errors": ["Our check against measurements, mostly quoted ones, had only lone atoms in pure metals, with no halogen and only two on a lattice site. It added the interstitials' zero-point energies. For the deepest H's energy against the enthalpy of solution in the bulk, in 14 cases (H), rev-vdW-DF2 was off by a mean 0.11 eV (24% of their mean size), and by 21% in the changes between them, which met our mark. The first figure is 42% in RPBE, 52% in BEEF-vdW and 23% in r²SCAN+rVV10. For the face's state against the deepest, beside the enthalpy of segregation, in 15 cases (C, S, Si and H), rev-vdW-DF2 was off by a mean 0.29 eV (23% of their mean size), and by 56% in the changes between them, which missed our mark. The first figure is 25% in RPBE, 25% in BEEF-vdW and 30% in r²SCAN+rVV10. Those on a lattice site were off by 0.70 eV (50%) and 0.75 eV (79%), against measurements that we had marked beforehand as weak.", "In random samples, the differences between a case's states and tops moved by a mean 0.01 eV (1% of their mean size) and at most 0.10 eV, in 174 cases, with two more k-points each way in rev-vdW-DF2. Lone atoms' formation energies then moved by a mean 0.01 eV (1% of their mean size) and at most 0.14 eV, in 171 cases. The Bader charges' grid wasn't tested.", "Our DFT code, a second code with its own datasets, differed on the energies between states and tops by a mean 0.02 eV (1% of their mean size) and at most 0.14 eV, in 122 cases, and in r²SCAN+rVV10 by a mean 0.02 eV (1% of their mean size) and at most 0.15 eV, in 122 cases. It didn't repeat the formation energies.", "On lattice sites, a larger slab moved those differences in rev-vdW-DF2 by a mean 0.11 eV (13% of their mean size) and at most 0.53 eV, in 18 cases, and the formation energies by a mean 0.09 eV (5% of their mean size) and at most 0.59 eV, in 20 cases.", "Between the atoms, a larger slab moved those differences in rev-vdW-DF2 by a mean 0.08 eV (4% of their mean size) and at most 0.37 eV, in 9 cases, and the formation energies by a mean 0.05 eV (4% of their mean size) and at most 0.20 eV, in 9 cases.", "With three times the starts, on the same potential, 1 of 119 states and 1 of 15 tops were new or over 0.05 eV lower."], "sites": [{"site_under_the_outermost_atoms_Å": 0.0, "the_guest_lies": "in the site", "formation_energy_eV": {"rev-vdW-DF2": -2.31, "RPBE": -2.17, "BEEF-vdW": -2.21, "r²SCAN+rVV10": -2.59, "range": "0.42 eV, 18% of their mean size", "signs": "agree"}, "energy_over_that_at_4.5_Å_eV": {"rev-vdW-DF2": -1.19, "RPBE": -1.24, "BEEF-vdW": -1.29, "r²SCAN+rVV10": -1.35, "range": "0.16 eV, 13% of their mean size", "signs": "agree"}, "in_rev-vdW-DF2": {"move_off_the_site_Å": 0.54, "height_over_the_clean_face's_outermost_atoms_Å": 0.54, "nearest_neighbours_Å": {"Ti": [2.96, 2.96, 2.96, 2.97, 2.97, 2.97, 3.15, 3.15, 3.16]}, "bader_charge_e": -1.21, "largest_move_of_a_film_atom_Å": 0.11, "it_and_its_neighbours_Å": "Sn 0.00 0.00 0.54; Ti -0.52 -2.85 -0.04; Ti -2.21 1.88 -0.04; Ti 2.73 0.97 -0.04; Ti -2.76 -0.92 -0.04; Ti 2.18 -1.93 -0.04; Ti 0.59 2.85 -0.04; Ti -1.10 -1.25 -2.14; Ti 1.63 -0.32 -2.14; Ti -0.53 1.58 -2.14"}}, {"site_under_the_outermost_atoms_Å": 2.2, "the_guest_lies": "in the site", "formation_energy_eV": {"rev-vdW-DF2": -0.7, "RPBE": -0.56, "BEEF-vdW": -0.55, "r²SCAN+rVV10": -0.89, "range": "0.34 eV, 50% of their mean size", "signs": "agree"}, "energy_over_that_at_4.5_Å_eV": {"rev-vdW-DF2": 0.41, "RPBE": 0.37, "BEEF-vdW": 0.37, "r²SCAN+rVV10": 0.35, "range": "0.06 eV, 16% of their mean size", "signs": "agree"}, "in_rev-vdW-DF2": {"move_off_the_site_Å": 0.1, "height_over_the_clean_face's_outermost_atoms_Å": -2.26, "nearest_neighbours_Å": {"Ti": [2.84, 2.84, 2.84, 2.87, 2.87, 2.87, 2.91, 2.91, 2.91, 2.93, 2.93, 2.93]}, "bader_charge_e": -1.53, "largest_move_of_a_film_atom_Å": 0.13, "it_and_its_neighbours_Å": "Sn 0.00 0.00 -2.26; Ti -1.57 0.35 0.08; Ti 1.09 1.19 0.08; Ti 0.49 -1.53 0.08; Ti -1.67 0.32 -4.57; Ti 1.11 1.29 -4.57; Ti 0.56 -1.61 -4.57; Ti 2.21 -1.89 -2.10; Ti -2.74 -0.97 -2.10; Ti 0.53 2.86 -2.10; Ti 2.77 0.94 -2.12; Ti -2.20 1.94 -2.12; Ti -0.58 -2.87 -2.12"}}, {"site_under_the_outermost_atoms_Å": 4.5, "the_guest_lies": "in the site", "formation_energy_eV": {"rev-vdW-DF2": -1.11, "RPBE": -0.93, "BEEF-vdW": -0.92, "r²SCAN+rVV10": -1.24, "range": "0.32 eV, 30% of their mean size", "signs": "agree"}, "in_rev-vdW-DF2": {"move_off_the_site_Å": 0.08, "height_over_the_clean_face's_outermost_atoms_Å": -4.45, "nearest_neighbours_Å": {"Ti": [2.91, 2.91, 2.91, 2.91, 2.91, 2.91, 2.92, 2.92, 2.92, 2.95, 2.95, 2.95]}, "bader_charge_e": -1.59, "largest_move_of_a_film_atom_Å": 0.11, "it_and_its_neighbours_Å": "Sn 0.00 0.00 -4.45; Ti -1.11 -1.26 -2.08; Ti -0.53 1.60 -2.08; Ti 1.65 -0.34 -2.08; Ti -0.55 1.59 -6.83; Ti -1.10 -1.27 -6.83; Ti 1.65 -0.32 -6.83; Ti -2.23 1.88 -4.49; Ti 2.75 0.99 -4.49; Ti -0.52 -2.87 -4.49; Ti 0.60 2.89 -4.52; Ti 2.21 -1.96 -4.52; Ti -2.80 -0.93 -4.52"}}], "doubts": ["Some of these results are doubtful; see the notes after them."], "notes_on_the_results": {"doubts": ["The clean slab is 0.02 eV lower with spin in rev-vdW-DF2, with a moment of 5.1 μB. Every method's energy includes that gain, and the structure wasn't relaxed with it.", "The state at 2.2 Å is 0.02 eV lower with spin in rev-vdW-DF2, with a moment of 7.0 μB. Every method's energy includes that gain, and the structure wasn't relaxed with it.", "The state at 4.5 Å is 0.02 eV lower with spin in rev-vdW-DF2, with a moment of 5.5 μB. Every method's energy includes that gain, and the structure wasn't relaxed with it."]}, "run_times": ["rev-vdW-DF2 single points on a crystal at several volumes in VASP, 2 runs (2 atoms): 444 to 539 s each on 16 vCPUs (AMD EPYC).", "RPBE single points on a crystal at several volumes in VASP, 2 runs (2 atoms): 39 to 63 s each on 16 vCPUs (AMD EPYC, Intel Xeon).", "BEEF-vdW single points on a crystal at several volumes in VASP, 2 runs (2 atoms): 406 to 542 s each on 16 vCPUs (AMD EPYC, Intel Xeon).", "r²SCAN+rVV10 single points on a crystal at several volumes in VASP, 2 runs (2 atoms): 160 to 303 s each on 16 vCPUs (AMD EPYC).", "a search with the learned potential PET-MAD, 4 runs (42 atoms): 29 to 36 s each on 16 vCPUs (AMD EPYC, Intel Xeon).", "rev-vdW-DF2 relaxation of a slab in VASP, with the learned potential PET-MAD choosing the steps, 5 runs (42 atoms): 1,529 to 2,938 s each on 16 vCPUs (AMD EPYC, Intel Xeon).", "rev-vdW-DF2 single point on a slab in VASP, with Bader's charges by critic2, 4 runs (42 atoms): 3,262 to 4,745 s each on 16 vCPUs (AMD EPYC, Intel Xeon).", "RPBE, BEEF-vdW and r²SCAN+rVV10 single points on a slab in VASP, 4 runs (42 atoms): 7,223 to 27,667 s each on 16 vCPUs (AMD EPYC).", "rev-vdW-DF2 test for spin in VASP, 4 runs (42 atoms): 10,164 to 13,481 s each on 16 vCPUs (AMD EPYC, Intel Xeon)."]}